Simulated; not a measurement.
{"formula": "Na2CaS3", "space_group": "P-1", "property": "relaxed structure and formation energy", "method": {"name": "r²SCAN", "program": "dft", "known_error": "On compounds other than oxides and halides in our tests, it missed measured formation enthalpies by 0.06 eV per atom and volumes by 1.6% on average. Its competing phases and elements may have used any of our builds. Put on one zero, their energies agreed within 0.13 meV per atom in nine of ten, but about one magnetic run in fifty ended in another state."}, "notes": ["A learned potential took the relaxation's first steps, and DFT finished it. No distortion of lower symmetry was looked for, except any that an order of spins or orbitals brings, so the crystal may be unstable against one.", "The hull is built from a list of measured and predicted phases of these elements, in the same method. Most of those were relaxed by a learned potential and then loosely by DFT, which in a few left the potential's cell as it was.", "A label such as Na1 counts that element's sites, in the structure's order.", "The formation energy is relative to bcc Na, fcc Ca and orthorhombic S₈.", "Our list of phases has no other structure of this formula, so none was compared.", "The gap in r²SCAN is typically 20 to 30% too narrow, by our tests."], "structure": {"cell": {"a": 4.112, "b": 8.321, "c": 8.399, "alpha": 86.95, "beta": 85.3, "gamma": 83.71}, "sites": [["Na", "1a", 0, 0, 0], ["Na", "1c", 0, 0.5, 0], ["Na", "2i", 0.3687, 0.1801, 0.2926], ["Ca", "2i", 0.2455, 0.6263, 0.3508], ["S", "2i", 0.1853, 0.6054, 0.679], ["S", "2i", 0.3201, 0.1362, 0.7219], ["S", "2i", 0.4691, 0.2308, 0.9329]], "relaxed_in": "r²SCAN", "before_relaxation": {"source": "a calculated one from the Alexandria database", "space_group": "P-1", "cell": {"a": 4.142, "b": 8.398, "c": 8.489, "alpha": 86.63, "beta": 84.87, "gamma": 83.16}, "sites": [["Na", "1a", 0, 0, 0], ["Na", "1c", 0, 0.5, 0], ["Na", "2i", 0.3772, 0.1816, 0.294], ["Ca", "2i", 0.2457, 0.6259, 0.351], ["S", "2i", 0.1804, 0.6047, 0.6775], ["S", "2i", 0.324, 0.1376, 0.7219], ["S", "2i", 0.4688, 0.2306, 0.9309]]}}, "values": {"formation_energy_eV_per_atom": -1.413, "energy_above_hull_meV_per_atom": 79, "cohesive_energy_eV_per_atom": 3.6, "band_gap_eV": 2.54, "gap_is_direct": false, "least_direct_gap_eV": 2.57, "density_g_per_cm3": 2.13, "volume_Å3_per_atom": 23.7, "magnetic_order": "none", "dimensions_of_bonding": 3, "is_polar": false, "nearest_neighbours_Å": {"S–S": 2.14, "Na–S": 2.73, "Ca–S": 2.75}, "neighbours": {"Na1": "6 S (2 at 2.82, 2 at 2.83 and 2 at 2.87 Å)", "Na2": "6 S (2 at 2.84, 2 at 2.86 and 2 at 3.39 Å) [NaS₆ octahedron, uneven bonds, angles 80 to 100°; 2 more S at 3.97 Å]", "Na3": "5 S (4 at 2.73 to 3.03 and 1 at 3.60 Å) and 1 Na at 3.48 Å [1 more S at 3.96 Å]", "Ca": "6 S at 2.75 to 2.96 Å", "S1": "3 Na (1 at 2.73, 1 at 2.74 and 1 at 2.86 Å) and 3 Ca (1 at 2.75, 1 at 2.79 and 1 at 2.87 Å)", "S2": "1 S at 2.14 Å, 3 Na (1 at 2.80, 1 at 2.83 and 1 at 3.60 Å) and 2 Ca at 2.82 and 2.96 Å", "S3": "1 S at 2.14 Å, 5 Na at 2.82 to 3.39 Å and 1 Ca at 2.83 Å"}, "shortest_distances_of_other_pairs_Å": {"Na–Ca": 3.44, "Ca–Ca": 3.78}, "lowest_mixture_of_other_formulas": [{"formula": "Na2S2", "space_group": "P6_3/mmc", "share_of_atoms": 0.667, "formation_energy_eV_per_atom": -1.007, "structure_is_from": "the Materials Project"}, {"formula": "CaS", "space_group": "Fm-3m", "share_of_atoms": 0.333, "formation_energy_eV_per_atom": -2.461, "structure_is_from": "the Materials Project"}], "energy_above_that_mixture_meV_per_atom": 79}, "notes_on_the_results": {"notes": ["Through its 6 S, Na1 shares edges with 6 Na and 4 Ca, and corners with 8 Na (Na–S–Na 72 to 159°). Through its 6 S, Na2 shares edges with 8 Na and 4 Ca, and corners with 4 Na (Na–S–Na 155 to 159°) and 2 Ca. Through its 5 S, Na3 shares edges with 4 Na and 3 Ca, and corners with 4 Na (Na–S–Na 72 to 146°) and 5 Ca. Through its 6 S, Ca shares edges with 7 Na and 4 Ca, and corners with 6 Na.", "No moments survive from a start with parallel spins.", "The band gap is indirect, from a point near k = (0.2, 0.33, 0.48) to a point near k = (0.11, 0.33, 0.5). At their nearest, the two edges' k-points lie 0.13 Å⁻¹ apart. The least direct gap lies at a point near k = (0.15, 0.33, 0.5). Here k is in the reciprocal axes of the conventional cell."]}, "run_times": {"relaxation_and_ground_state": ["The learned potential PET-MAD, first guess at the structure, which DFT may not use (12 atoms): 10 s on 4 vCPUs (AMD EPYC).", "r²SCAN single point (12 atoms, 32 k-points, spin-polarised): 11 s on 4 vCPUs (AMD EPYC).", "r²SCAN single point (12 atoms, 144 k-points): 6 s on 16 vCPUs (AMD EPYC).", "r²SCAN relaxation (12 atoms, 32 k-points, 5 steps): 5 s on 16 vCPUs (AMD EPYC).", "r²SCAN single point with band energies (12 atoms, 32 k-points, bands at 156 k-points): 4 s on 16 vCPUs (AMD EPYC).", "r²SCAN single point with band energies (12 atoms, 32 k-points, bands at 31 k-points): 7 s on 4 vCPUs (AMD EPYC).", "Together these used 5.9 vCPU-minutes."]}}